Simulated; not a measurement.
{"formula": "WO3", "space_group": "Pbcn", "property": "self-trapping of a carrier as a small polaron", "of": {"carrier": "electron"}, "method": {"name": "r²SCAN supercell at one k-point, searched from several distortions in PBEsol, with the carrier's self-interaction avoided by taking its energy from an orbital of the distorted, neutral cell and its forces from a run with a twentieth of it", "program": "VASP 6.6.1, with our DFT code for the permittivities", "known_error": "In 34 cases in oxides and halides, of which only three were free holes, it agreed with measurement on whether a carrier traps itself."}, "notes": ["A starting distortion around a single atom was calculated for W, and for no other element.", "The values leave out spin–orbit coupling.", "The remaining notes are on the crystal's structure and ground state.", "A measured crystal that otherwise matches it is reported with a distortion to a lower symmetry, which the calculated one lacks.", "The gap in r²SCAN is typically 20 to 30% too narrow, by our tests."], "structure": {"cell": {"a": 7.338, "b": 7.769, "c": 7.58}, "sites": [["W", "8d", 0.2482, 0.2181, 0.0279], ["O", "8d", 0.0004, 0.2206, 0.9655], ["O", "8d", 0.2144, 0.2424, 0.2594], ["O", "8d", 0.2181, 0.4948, 0.0122]], "relaxed_in": "r²SCAN", "starting_structure": "a calculated one from the Materials Project"}, "values": {"trapping_energy_eV": 0.0}, "ground_state": {"method": "r²SCAN", "program": "our DFT code", "energy_above_hull_meV_per_atom": 0, "magnetic_order": "none"}, "notes_on_the_results": {"notes": ["The supercell has 64 atoms, and its images lie 10.5 Å apart. In that cell, at one mean-value k-point, away from Γ, VASP relaxed two starting distortions with PBEsol, in which none bound the electron, and then the likeliest of them with r²SCAN. In r²SCAN, at that k-point, the undistorted cell's lowest empty orbital is 86% on W and 14% on O, counting only what lies within spheres about the atoms, which would miss much of it if it is s-like.", "No self-trapped electron was found. From the likeliest starting structure it spread too far to count as localised in both functionals, even when the forces that it exerts on the atoms were artificially increased. So the trapping energy is given as 0. A large polaron, wider than the cell, isn't ruled out."]}, "run_times": {"this_property": ["Our DFT code, r²SCAN DFPT Γ-point phonons, permittivity and Born charges with their ground state (32 atoms, 36 k-points, further k-points of its own for the field's response): 3.5 min on 16 vCPUs (AMD EPYC).", "Our DFT code, r²SCAN DFPT Γ-point phonons with their ground state (32 atoms, 128 k-points): 3.9 min on 16 vCPUs (AMD EPYC).", "pydefect, finite-size charge corrections, 3 runs: 3 to 4 s each on 4 vCPUs, summing to 10 s."]}}